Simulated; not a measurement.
{"formula": "La2NiScS5", "space_group": "Cmc2_1", "property": "magnetic ground state among collinear orders", "method": {"name": "r²SCAN", "program": "dft", "known_error": "On metals of V to Ni other than oxides and halides in our tests, it told rightly whether a magnet has a net moment or is an antiferromagnet in 82 of 96, made strong magnets' net moments 14% too large on average, and gave moments to 13 of 22 that have no magnetic order. Its competing phases and elements may have used any of our builds. Put on one zero, their energies agreed within 0.13 meV per atom in nine of ten, but about one magnetic run in fifty ended in another state."}, "notes": ["The moments are spins alone, and a site's is that within a sphere whose radius is about 0.4 of its atom's shortest bond.", "A label such as S5 counts that element's sites, in the structure's order.", "Plain r²SCAN's moments in the antiferromagnetic metals that we tested were about right where the measured ones are large, but 1 to 2 μB too high where those are about 2 μB or less. Plain r²SCAN also gives moments, small or large, to many metals that have no magnetic order."], "caution": "Some of these results are doubtful; see the notes after them.", "values": {"magnetic_order": "antiferromagnetic", "kind_of_order_is_decided_in_this_method": true, "net_moment_μB_per_formula_unit": 0.0, "site_moments_μB": {"Ni": [0.79, -0.79], "S5": [0.05, -0.05]}, "list_of_orders": [{"order": "the ground state's order (spins opposed in all of the Ni–Ni pairs at 3.94 Å, none at 6.20 Å and half at 8.40 Å)", "energy_meV_per_magnetic_atom": -18.8}, {"order": "spins opposed in all of the Ni–Ni pairs at 3.94 Å, half at 6.20 Å and half at 8.40 Å", "energy_meV_per_magnetic_atom": -17.8}, {"order": "spins opposed in all of the Ni–Ni pairs at 3.94 Å, all at 6.20 Å and half at 8.40 Å", "energy_meV_per_magnetic_atom": -16.0}, {"order": "spins opposed in none of the Ni–Ni pairs at 3.94 Å, all at 6.20 Å and all at 8.40 Å", "energy_meV_per_magnetic_atom": -5.6}, {"order": "parallel spins", "energy_meV_per_magnetic_atom": 0}]}, "structure": {"cell": {"a": 3.932, "b": 16.336, "c": 11.731}, "sites": [["La", "4a", 0, 0.1186, 0], ["La", "4a", 0, 0.1221, 0.3572], ["Ni", "4a", 0, 0.4401, 0.0981], ["Sc", "4a", 0, 0.1814, 0.6789], ["S", "4a", 0, 0.0248, 0.6794], ["S", "4a", 0, 0.3061, 0.3314], ["S", "4a", 0, 0.3068, 0.0295], ["S", "4a", 0, 0.341, 0.6781], ["S", "4a", 0, 0.4989, 0.9254]], "relaxed_in": "r²SCAN", "starting_structure": "a calculated one from the Alexandria database"}, "ground_state": {"method": "r²SCAN", "program": "dft", "energy_above_hull_meV_per_atom": 41}, "notes_on_the_results": {"notes": ["By their coarse meshes of k-points, the list's energies can be several meV off.", "Spins are opposed in all of the Ni–Ni pairs at 3.93 Å. The spins form alternating (110) layers, 3.8 Å apart.", "This is the lowest state found from ten collinear starts. The list's distances and energies, per Ni, are from rougher runs with fewer k-points, on the structure relaxed from parallel spins. With the two compared states relaxed and with the full k-points, this state lies 21 meV per Ni below parallel spins. The list leaves out further states, from −5.1 up.", "The ground state's bands, in r²SCAN, touch or overlap only slightly, and that functional can close a real gap."]}}